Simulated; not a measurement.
{"formula": "Ti2VZn", "space_group": "P4/mmm", "property": "plasma frequency and Fermi velocity", "method": {"name": "r²SCAN", "program": "The DFT code and BoltzTraP2 26.3.1", "known_error": "In our tests on 28 metals, its plasma frequencies missed the measured ones by 13% in the median and were mostly too high, most of all in the magnets Fe and FeSn, at 1.7 and 2.6 times the measured."}, "notes": ["BoltzTraP2 interpolated the bands from 396 irreducible k-points. The sums over the Fermi surface are at 300 K, without spin–orbit coupling. The plasma frequency is Drude's, unscreened. All electrons are taken to have one mean free path λ, which isn't calculated. Correlations that make electrons heavier are left out.", "These are the figures of the magnetic order that is given, and can change much with that order.", "The remaining notes are on the crystal's structure and ground state.", "r²SCAN can give a metal moments that are too large, or that the real one lacks, and can choose the wrong order."], "caution": "The crystal's structure or ground state is in some doubt; see the notes after the results.", "values": {"plasma_frequency_eV": 1.88, "rms_fermi_velocity_1e5_m_per_s": 2.0, "resistivity_times_mean_free_path_1e-16_ohm_m2": 30.6, "lowest_plasma_frequency_eV": 1.53, "highest_plasma_frequency_eV": 2.03, "resistivity_times_mean_free_path_along_best_axis_1e-16_ohm_m2": 27.1, "resistivity_times_mean_free_path_along_worst_axis_1e-16_ohm_m2": 41.3}, "structure": {"cell": {"a": 3.159, "c": 6.291}, "sites": [["Ti", "2g", 0, 0, 0.2505], ["V", "1c", 0.5, 0.5, 0], ["Zn", "1d", 0.5, 0.5, 0.5]], "relaxed_in": "r²SCAN", "starting_structure": "a calculated one from the Alexandria database"}, "ground_state": {"method": "r²SCAN", "program": "dft", "energy_above_hull_meV_per_atom": 0, "magnetic_order": "antiferromagnetic"}, "notes_on_the_results": {"notes": ["The plasma frequency is 2.03 eV in the ab plane and 1.53 along c, with a root mean square of 1.88. On their own k-mesh, these sums have 0.53 states per eV and atom at the Fermi level.", "The resistivity times λ is 27.1 × 10⁻¹⁶ Ω m² in the ab plane and 41.3 along c, with a harmonic mean of 30.6.", "The remaining notes are on the crystal's structure and ground state.", "Against the structure on which the magnetic orders were first compared, the lowest one's relaxation strains the crystal by up to 1.7% and shifts atoms by up to 0.05 Å."]}, "run_times": {"this_property": ["r²SCAN single point with band energies, 5 runs (8 atoms, 1,728 k-points, spin-polarised): from 17 s (bands at 72 k-points) to 26 s (bands at 320 k-points) on 16 vCPUs (AMD EPYC), summing to 1.9 min.", "BoltzTraP2, band interpolation and Boltzmann transport, 3 runs (8 atoms, 18 bands): from 6 s (72 irreducible k-points) to 7 s (396 irreducible k-points) on 4 vCPUs (AMD EPYC), summing to 19 s.", "Together these used 32 vCPU-minutes."]}}